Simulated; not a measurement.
{"formula": "SrScSi", "space_group": "P4/nmm", "property": "Bader charges", "method": {"name": "r²SCAN, with Bader's analysis of the density", "program": "our DFT code", "known_error": "In our tests on over 100 crystals, our DFT code's and VASP's mean charges of an element differed by 0.01 e in the median, and by about 0.3 e at most, in perchlorates, where our DFT code's match a calculation with all the electrons."}, "notes": ["A Bader charge is not an oxidation state: in a salt it's usually smaller, and in an alloy it also counts how the atoms share the space.", "Our own script averages the atoms' charges, and gives any maximum of the density on a bond between two like atoms of a non-metal or metalloid to those atoms.", "Electrons between the atoms, as in an electride, count as an atom's unless the density has a maximum there.", "The remaining notes are on the crystal's structure and ground state.", "r²SCAN can give a metal moments that are too large, or that the real one lacks, and can choose the wrong order."], "caution": "The crystal's structure or ground state is in some doubt; see the notes after the results.", "structure": {"origin_choice": 2, "cell": {"a": 4.53, "c": 7.961}, "sites": [["Sr", "2c", 0.25, 0.25, 0.3503], ["Sc", "2a", 0.75, 0.25, 0], ["Si", "2c", 0.25, 0.25, 0.7848]], "relaxed_in": "r²SCAN", "starting_structure": "a calculated one from the Alexandria database"}, "values": {"mean_charges_e": {"Sr": 1.28, "Sc": 1.31, "Si": -2.59}, "mean_basin_volumes_Å3": {"Sr": 22.6, "Sc": 14.2, "Si": 44.9}}, "ground_state": {"method": "r²SCAN", "program": "our DFT code", "energy_above_hull_meV_per_atom": 47, "magnetic_order": "antiferromagnetic", "kind_of_order_is_decided_in_this_method": false}, "notes_on_the_results": {"notes": ["The remaining notes are on the crystal's structure and ground state.", "The magnetic order is undecided, since the lowest states are too close to rank with confidence."]}, "run_times": {"this_property": ["Our DFT code, r²SCAN single point with Bader charges (12 atoms, 256 k-points, spin-polarised): 11 s on 16 vCPUs (AMD EPYC)."]}}